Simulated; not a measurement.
{"formula": "SrCu2TiS4", "space_group": "I222", "property": "large polarons", "method": {"name": "r²SCAN, by Fröhlich's model and Feynman's solution of it, from the band masses, the Born charges and the vibrations at Γ", "program": "dft", "known_error": "In our tests on six simple semiconductors and halides, the electrons' coupling lay within 20% of the value that follows from measurements in five (listed by Devreese, arXiv:cond-mat/0004497) and was half of it in CuCl (whose measured phonon we took from memory), and holes, edges of d or f bands and compounds of Pb, Bi or Po weren't tested."}, "notes": ["Masses are in electron masses, at the polar phonons' energy from each band edge, and α is the Fröhlich coupling. The model leaves out short-range forces, which can trap a carrier whatever its α.", "Here k is in the reciprocal vectors of the cell that is given.", "The remaining notes are on the crystal's structure and ground state.", "r²SCAN puts Cu's and Ag's filled d levels too high, so such a compound's gap is typically 0.6 to 1.1 eV too narrow, and can close."], "caution": "Some of these results are doubtful; see the notes after them.", "values": {"electron_frohlich_coupling": null, "electron_polaron_binding_meV": null, "electron_polaron_mass_m_e": null, "hole_frohlich_coupling": null, "hole_polaron_binding_meV": null, "hole_polaron_mass_m_e": null, "mean_longitudinal_polar_phonon_meV": null}, "structure": {"cell": {"a": 6.069, "b": 7.102, "c": 7.888}, "sites": [["Sr", "2a", 0, 0, 0], ["Cu", "4j", 0, 0.5, 0.1592], ["Ti", "2c", 0, 0, 0.5], ["S", "8k", 0.2113, 0.1852, 0.3281]], "relaxed_in": "r²SCAN", "starting_structure": "a calculated one from the Alexandria database"}, "ground_state": {"method": "r²SCAN", "program": "dft", "energy_above_hull_meV_per_atom": 81, "magnetic_order": "none"}, "notes_on_the_results": {"notes": ["A vibration at Γ is imaginary, at 53i cm⁻¹, so the crystal would distort. That vibration's kinetic energy is 77% Cu and 17% S.", "ε∞ is 8.21. What follows is for the undistorted crystal, and leaves out any vibration that stays imaginary with the long wave's own field. By the others, 1/ε∞ − 1/ε₀, as a mean over directions, is 0.0528. The longitudinal polar modes that screen most lie between 9 and 55 meV. One mean stands for them only roughly. Of all this, only ε∞ counts as a value.", "Electrons, at the zone-boundary point k = (0, 0, 1): the conductivity mass is 0.86, and α uses ⟨√m⟩² = 1.2. Summed over the polar modes, α is 1.47, and with a mean phonon of 23 meV the length √(ħ/2mω) is 11.8 Å. The polaron is bound by 34.8 meV, and its mass is 1.3. With the band's anisotropy, the coupling is taken to add to the polaron's mass as α = 2.18 would in a round band. By direction and band, the masses run from about 0.33 to 5.2 or more, so one mass stands for them only roughly. None of these numbers for the electrons counts as a value, since the crystal would distort.", "Holes, at the zone-boundary point k = (0, 0, 1): the conductivity mass is 0.41, and α uses ⟨√m⟩² = 0.45. Summed over the polar modes, α is 0.90, and with a mean phonon of 23 meV the length √(ħ/2mω) is 19.0 Å. The polaron is bound by 21.3 meV, and its mass is 0.49. With the band's anisotropy, the coupling is taken to add to the polaron's mass as α = 1.02 would in a round band. By direction and band, the masses run from about 0.24 to 1.0 or more, so one mass stands for them only roughly. None of these numbers for the holes counts as a value, since the crystal would distort.", "With so narrow a calculated gap, ε∞ and a light band's mass can be far off, and the polarons' values with them."]}, "run_times": {"this_property": ["r²SCAN DFPT Γ-point phonons, permittivity and Born charges with their ground state (8 atoms, 6×6×6 k-mesh, further k-points of its own for the field's response): 2.0 min on 16 vCPUs (Intel Xeon).", "r²SCAN single point with band energies, 4 runs (8 atoms, 5×5×5 k-mesh): from 6 s (bands at 6 k-points) to 10 s (bands at 56 k-points) on 4 vCPUs (AMD EPYC), summing to 29 s.", "Together these used 33 vCPU-minutes."]}}